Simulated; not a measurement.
{"formula": "Ba3NiNb2O9", "space_group": "P-3m1", "property": "shifts of the vibrations at Γ with pressure", "method": {"name": "harmonic modes at Γ, from force constants by displacements in r²SCAN+U, in cells with 2% less and more volume, with the shape and atoms relaxed, in the same magnetic order", "program": "The DFT code, with our own scripts for the modes and their slopes", "known_error": "We haven't tested a magnet's slopes against measurement, but in 14 insulators without moments, half of 62 measured slopes, all under 10 cm⁻¹ per GPa, were met within 0.4."}, "notes": ["A Grüneisen parameter is −d ln ν/d ln V, and a slope is that times the frequency over the bulk modulus, both at zero pressure and 0 K.", "In our tests, two codes' Grüneisen parameters differed by up to 0.15 for lines above 170 cm⁻¹, and mostly by up to 0.4 for those from 90 to 150, and none under 90 was compared. For a line near 90 cm⁻¹ that pressure softens fast, they were −5.9 and −4.4.", "Polar modes are taken at their transverse frequencies.", "The magnetic order lowers the symmetry, and so splits some lines. Their means are given.", "The remaining notes are on the crystal's structure and ground state.", "In our tests on oxides of divalent Mn or Ni, the gap in r²SCAN with a U was mostly too narrow, by up to 1.8 eV.", "r²SCAN+U can choose the wrong magnetic order, or give one to a crystal that really has none."], "values": {"highest_mode_slope_cm-1_per_GPa": 6.2, "highest_mode_gruneisen_parameter": 1.19, "least_gruneisen_parameter_of_modes_from_50_cm-1": 0.5, "modes": [{"frequency_cm-1": 99, "symmetry": "A2u", "allowed_in": "infrared", "gruneisen_parameter": 2.5, "slope_cm-1_per_GPa": 1.7, "kinetic_energy_and_motion": "Ba 94%"}, {"frequency_cm-1": 102, "symmetry": "Eg", "allowed_in": "Raman", "gruneisen_parameter": 2.2, "slope_cm-1_per_GPa": 1.5, "kinetic_energy_and_motion": "Ba 93%"}, {"frequency_cm-1": 105, "symmetry": "A1g", "allowed_in": "Raman", "gruneisen_parameter": 2.4, "slope_cm-1_per_GPa": 1.7, "kinetic_energy_and_motion": "Ba 94%"}, {"frequency_cm-1": 113, "symmetry": "Eu", "allowed_in": "infrared", "gruneisen_parameter": 2.2, "slope_cm-1_per_GPa": 1.7, "kinetic_energy_and_motion": "Ba 95%"}, {"frequency_cm-1": 140, "symmetry": "A2u", "allowed_in": "infrared", "gruneisen_parameter": 2.7, "slope_cm-1_per_GPa": 2.5, "kinetic_energy_and_motion": "Ba 48%, O 22%, Nb 18%"}, {"frequency_cm-1": 140, "symmetry": "Eu", "allowed_in": "infrared", "gruneisen_parameter": 2.9, "slope_cm-1_per_GPa": 2.7, "kinetic_energy_and_motion": "Ba 48%, O 25%"}, {"frequency_cm-1": 161, "symmetry": "Eu", "allowed_in": "infrared", "gruneisen_parameter": 3.2, "slope_cm-1_per_GPa": 3.4, "kinetic_energy_and_motion": "O 83%, Ni 16%"}, {"frequency_cm-1": 175, "symmetry": "A1u", "allowed_in": "neither Raman nor infrared", "gruneisen_parameter": 1.14, "slope_cm-1_per_GPa": 1.3, "kinetic_energy_and_motion": "O 100%"}, {"frequency_cm-1": 177, "symmetry": "Eg", "allowed_in": "Raman", "gruneisen_parameter": 1.9, "slope_cm-1_per_GPa": 2.2, "kinetic_energy_and_motion": "O 69%, Nb 25%"}, {"frequency_cm-1": 186, "symmetry": "A2g", "allowed_in": "neither Raman nor infrared", "gruneisen_parameter": 0.76, "slope_cm-1_per_GPa": 0.9, "kinetic_energy_and_motion": "O 100%"}, {"frequency_cm-1": 214, "symmetry": "Eu", "allowed_in": "infrared", "gruneisen_parameter": 3.81, "slope_cm-1_per_GPa": 5.4, "kinetic_energy_and_motion": "O 61%, Nb 36%; stretches Nb–O"}, {"frequency_cm-1": 218, "symmetry": "A2u", "allowed_in": "infrared", "gruneisen_parameter": 3.67, "slope_cm-1_per_GPa": 5.3, "kinetic_energy_and_motion": "Ni 76%, O 20%"}, {"frequency_cm-1": 235, "symmetry": "Eu", "allowed_in": "infrared", "gruneisen_parameter": 2.5, "slope_cm-1_per_GPa": 3.9, "kinetic_energy_and_motion": "Ni 64%, O 26%"}, {"frequency_cm-1": 267, "symmetry": "A1u", "allowed_in": "neither Raman nor infrared", "gruneisen_parameter": 0.68, "slope_cm-1_per_GPa": 1.2, "kinetic_energy_and_motion": "O 100%"}, {"frequency_cm-1": 270, "symmetry": "A1g", "allowed_in": "Raman", "gruneisen_parameter": 1.47, "slope_cm-1_per_GPa": 2.6, "kinetic_energy_and_motion": "Nb 74%, O 20%"}, {"frequency_cm-1": 273, "symmetry": "Eu", "allowed_in": "infrared", "gruneisen_parameter": 0.81, "slope_cm-1_per_GPa": 1.5, "kinetic_energy_and_motion": "O 94%"}, {"frequency_cm-1": 296, "symmetry": "Eg", "allowed_in": "Raman", "gruneisen_parameter": 0.72, "slope_cm-1_per_GPa": 1.4, "kinetic_energy_and_motion": "Nb 50%, O 49%"}, {"frequency_cm-1": 306, "symmetry": "A2u", "allowed_in": "infrared", "gruneisen_parameter": 0.59, "slope_cm-1_per_GPa": 1.2, "kinetic_energy_and_motion": "Nb 47%, O 47%"}, {"frequency_cm-1": 382, "symmetry": "Eg", "allowed_in": "Raman", "gruneisen_parameter": 0.54, "slope_cm-1_per_GPa": 1.4, "kinetic_energy_and_motion": "O 91%"}, {"frequency_cm-1": 405, "symmetry": "Eu", "allowed_in": "infrared", "gruneisen_parameter": 0.59, "slope_cm-1_per_GPa": 1.6, "kinetic_energy_and_motion": "O 100%"}, {"frequency_cm-1": 428, "symmetry": "A2u", "allowed_in": "infrared", "gruneisen_parameter": 0.69, "slope_cm-1_per_GPa": 2.0, "kinetic_energy_and_motion": "O 98%"}, {"frequency_cm-1": 433, "symmetry": "A1g", "allowed_in": "Raman", "gruneisen_parameter": 0.5, "slope_cm-1_per_GPa": 1.4, "kinetic_energy_and_motion": "O 85%"}, {"frequency_cm-1": 485, "symmetry": "Eu", "allowed_in": "infrared", "gruneisen_parameter": 1.78, "slope_cm-1_per_GPa": 5.8, "kinetic_energy_and_motion": "O 99%; stretches Nb–O"}, {"frequency_cm-1": 539, "symmetry": "A2u", "allowed_in": "infrared", "gruneisen_parameter": 1.79, "slope_cm-1_per_GPa": 6.4, "kinetic_energy_and_motion": "O 95%; stretches Nb–O"}, {"frequency_cm-1": 560, "symmetry": "Eg", "allowed_in": "Raman", "gruneisen_parameter": 1.86, "slope_cm-1_per_GPa": 7.0, "kinetic_energy_and_motion": "O 90%; stretches Nb–O"}, {"frequency_cm-1": 596, "symmetry": "Eu", "allowed_in": "infrared", "gruneisen_parameter": 1.64, "slope_cm-1_per_GPa": 6.5, "kinetic_energy_and_motion": "O 93%; stretches Nb–O"}, {"frequency_cm-1": 781, "symmetry": "A1g", "allowed_in": "Raman", "gruneisen_parameter": 1.03, "slope_cm-1_per_GPa": 5.4, "kinetic_energy_and_motion": "O 94%; stretches Nb–O"}, {"frequency_cm-1": 785, "symmetry": "A2u", "allowed_in": "infrared", "gruneisen_parameter": 1.19, "slope_cm-1_per_GPa": 6.2, "kinetic_energy_and_motion": "O 100%; stretches Nb–O"}], "bulk_modulus_GPa": 150, "percent_change_of_axes_for_1_percent_of_volume": {"a": 0.34, "c": 0.33}}, "structure": {"cell": {"a": 5.767, "c": 7.084}, "sites": [["Ba", "1a", 0, 0, 0], ["Ba", "2d", "1/3", "2/3", 0.3357], ["Ni", "1b", 0, 0, 0.5], ["Nb", "2d", "1/3", "2/3", 0.8214], ["O", "3e", 0.5, 0, 0], ["O", "6i", 0.1713, 0.8287, 0.6741]], "relaxed_in": "r²SCAN+U (U = 2.4 eV on Ni)", "starting_structure": "a calculated one from the Open Quantum Materials Database"}, "ground_state": {"method": "r²SCAN+U", "program": "dft", "energy_above_hull_meV_per_atom": 0, "magnetic_order": "antiferromagnetic"}, "notes_on_the_results": {"notes": ["A separate calculation of its harmonic spectrum, by frozen waves, found no imaginary mode at its own wavevectors."]}, "run_times": {"this_property": ["r²SCAN+U relaxation in a fixed cell, 7 runs (30 atoms, 96 k-points, spin-polarised): from 36 s to 53 s (both of those: 4 steps) on 16 vCPUs (AMD EPYC), summing to 5.2 min.", "r²SCAN+U finite-difference Γ-point phonons with their ground state, 3 runs (30 atoms, 24 k-points, spin-polarised): 5.4 to 6.8 min each on 16 vCPUs (AMD EPYC), summing to 19 min.", "Together these used 6.4 vCPU-hours."]}}